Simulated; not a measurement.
{"formula": "Ag5InSn2", "space_group": "I4/mmm", "property": "plasma frequency and Fermi velocity", "method": {"name": "r²SCAN", "program": "The DFT code and BoltzTraP2 26.3.1", "known_error": "In our tests on 28 metals, its plasma frequencies missed the measured ones by 13% in the median and were mostly too high, most of all in the magnets Fe and FeSn, at 1.7 and 2.6 times the measured."}, "notes": ["BoltzTraP2 interpolated the bands from 1992 irreducible k-points. The sums over the Fermi surface are at 300 K, without spin–orbit coupling. The plasma frequency is Drude's, unscreened. All electrons are taken to have one mean free path λ, which isn't calculated. Correlations that make electrons heavier are left out.", "The remaining notes are on the crystal's structure and ground state.", "r²SCAN puts grey tin, the reference for Sn, about 0.1 eV per atom too far below white tin, the metal (against the real difference in Mehl et al., arXiv:2010.07168). So a metal's formation energy can be about 0.1 eV too high for each Sn atom, as our fit to measured intermetallics also finds, with a wide scatter. That changes its energy above the hull only where elemental Sn is a competing phase."], "structure": {"cell": {"a": 6.091, "c": 8.57}, "sites": [["Ag", "2a", 0, 0, 0], ["Ag", "8f", 0.25, 0.25, 0.25], ["In", "2b", 0, 0, 0.5], ["Sn", "4c", 0, 0.5, 0]], "relaxed_in": "r²SCAN", "starting_structure": "a calculated one from the Alexandria database"}, "values": {"plasma_frequency_eV": 7.15, "rms_fermi_velocity_1e5_m_per_s": 11.2, "resistivity_times_mean_free_path_1e-16_ohm_m2": 11.1, "lowest_plasma_frequency_eV": 7.07, "highest_plasma_frequency_eV": 7.19, "resistivity_times_mean_free_path_along_best_axis_1e-16_ohm_m2": 10.9, "resistivity_times_mean_free_path_along_worst_axis_1e-16_ohm_m2": 11.6}, "ground_state": {"method": "r²SCAN", "program": "dft", "energy_above_hull_meV_per_atom": 99, "magnetic_order": "none"}, "notes_on_the_results": {"notes": ["The plasma frequency is 7.19 eV in the ab plane and 7.07 along c, with a root mean square of 7.15. On their own k-mesh, these sums have 0.31 states per eV and atom at the Fermi level.", "The resistivity times λ is 10.9 × 10⁻¹⁶ Ω m² in the ab plane and 11.6 along c, with a harmonic mean of 11.1."]}, "run_times": {"this_property": ["r²SCAN single point with band energies, 2 runs (8 atoms, 7×7×7 k-mesh): 14 s (bands at 59 k-points) and 15 s (bands at 126 k-points) on 4 vCPUs (AMD EPYC).", "r²SCAN single point with band energies, 8 runs (8 atoms, 7×7×7 k-mesh): from 14 s (bands at 320 k-points) to 23 s (bands at 996 k-points) on 16 vCPUs (AMD EPYC), summing to 2.4 min.", "BoltzTraP2, band interpolation and Boltzmann transport, 5 runs (8 atoms, 4 bands): from 9 s (126 irreducible k-points) to 46 s (1,992 irreducible k-points) on 4 vCPUs (AMD EPYC), summing to 93 s.", "Together these used 46 vCPU-minutes."]}}